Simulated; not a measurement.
{"molecule": "GaMe(OMe)2", "what": "The cross section and rate for the ionisation of dimethoxo(methyl)gallium by electrons, with its polarisability, in the gas", "formula": "C3H9GaO2", "ligands": {"Me": "methyl", "OMe": "methoxo"}, "about": "Each species is calculated as one molecule in vacuum, in its lowest form found. Molecules are chosen to fill series, and some have never been made.", "series": ["The ions of MMe(OMe)2, in the gas", "The ions of Ga(OMe)2X, in the gas", "The ions of GaMeX2, in the gas", "The ions of GaMe₃₋ₙ(OMe)ₙ, in the gas", "The ions of GaMe(OMe)ₙ, in the gas"], "method": {"structure": "The lowest form found of the neutral, a singlet, from starts that the learned potential OrbMol-v2 proposed. It was relaxed in ωB97X-D3(BJ), in PySCF.", "cross_section": "The binary-encounter-Bethe (BEB) model of Kim and Rudd (Phys. Rev. A 50, 3954), a formula with no fitted constant, on the binding and kinetic energies of Hartree–Fock orbitals from PySCF 2.15.1. Those are in def2-TZVP. The level with the largest share (98%) of the orbital that ωB97X-D3(BJ)'s ion lacks is moved to ωB97M-V's vertical ionisation energy, as is any that lies above that, and the others keep Hartree–Fock's energies, which are often too deep. The rates depend strongly on those levels, so they're rougher than the peak. It's the total over all the ions that a collision gives, but leaves out excitation followed by autoionisation. Orbitals of like energies are listed together. Atoms beyond Ne have that basis uncontracted, and SBKJC core potentials, after Huo and Kim (Chem. Phys. Lett. 319, 576). Ionisation from those cores is left out.", "on_G₀W₀'s_levels": "The same sum, on ωB97X-D3(BJ)'s orbitals in that basis, with their binding energies from PySCF's G₀W₀ (density-fitted, by analytic continuation), and with no level moved. Each estimates a band of the photoelectron spectrum, without spin–orbit coupling, though beyond about 20 eV a real band often breaks up into satellites. Levels that DFT puts deeper than 40 eV only keep DFT's energies, and are marked so. A level's make-up is Löwdin's, in the free atoms' orbitals.", "dipole_and_polarisability": "ωB97M-V without its VV10 term, in PySCF, with all electrons in x2c-TZVPPall and diffuse functions. The polarisability is the electronic part alone, from the dipole in small static fields."}, "checks_against_measurements": ["On 13 measured peak cross sections of main-group molecules (etchants, CO2 and halides of Si, Ga, Ge and Sn), BEB on Hartree–Fock's levels is off by a mean of 1.54 Å² (20.6%), and it misses the limits that were set beforehand (20% in values, 50% in their differences, and 85% of those with the right sign). Its mean signed error is -9.8%, and its largest is 3.71 Å². Its differences between related molecules are 38% off, and 10 of the 11 that are clearly not zero have the right sign. On those 13, BEB on G₀W₀'s levels is off by 22.7%, and misses the limits too. On 7 more (alcohols, oxides of nitrogen and C2H2), which are too few to judge, the two are off by 12.5% and 20.6%, or 16.1% and 19.5% with a rough value for SiMe4.", "The rates, and the cross sections away from the peak, aren't checked.", "On 240 measured photoelectron bands up to 20 eV, of 50 small closed-shell molecules with no metal (matched in order), G₀W₀ is off by a mean of 0.24 eV (1.6%) and at most 1.0 eV, which passes the limit of 3% that was set beforehand. On 58 measured first bands of closed shells, many with heavy atoms, G₀W₀ is off by a mean of 0.15 eV (1.3%) and at most 0.5 eV, which passes the limit of 3% that was set beforehand. Radicals' aren't checked.", "On 16 measured polarisabilities (of hydrides, halides, three metallocenes and OsO4), ωB97M-V is off by a mean of 0.31 Å³ (3.6%), which passes the limit of 6% that was set beforehand, as do its trends. It had no case like this one, so this counts as unchecked."], "vertical_ionisation_energy_eV": {"ωB97M-V": 9.79, "PBE0-D3(BJ)": 9.33, "r²SCAN-D4": 9.02, "B2GP-PLYP-D3(BJ)": 9.96, "CCSD(T)": 9.95}, "Hartree–Fock_orbitals_[binding_eV,kinetic_eV,electrons]": [[11.4, 55.3, 2, "moved to the ionisation energy"], [11.6, 52.2, 2], [11.8, 50.1, 4], [13.2, 40.0, 2], [15.1, 31.5, 2], [15.2, 26.2, 2], [15.5, 46.9, 2], [15.9, 45.4, 2], [16.2, 34.4, 2], [16.7, 35.3, 4], [17.8, 41.6, 2], [24.3, 46.1, 4], [25.5, 38.0, 2], [31.8, 339.9, 10], [35.7, 87.7, 4], [123.0, 166.7, 6], [179.0, 88.5, 2], [306.1, 436.0, 6], [558.5, 794.5, 4]], "BEB_cross_section_Å²": {"10 eV": 0.0198, "12 eV": 0.272, "15 eV": 1.29, "20 eV": 4.09, "30 eV": 8.59, "50 eV": 12.8, "70 eV": 14.0, "100 eV": 14.1, "200 eV": 11.7, "500 eV": 7.26, "1000 eV": 4.54}, "its_peak": {"eV": 84, "Å²": 14.2}, "BEB_rate_coefficient_for_Maxwellian_electrons_m³_per_s": {"kT = 2 eV": {"value": 2.1e-16, "with_the_methods'_highest_and_lowest_ionisation_energies": [2e-16, 2.7e-16]}, "kT = 3 eV": {"value": 2e-15, "with_the_methods'_highest_and_lowest_ionisation_energies": [1.9e-15, 2.3e-15]}, "kT = 5 eV": {"value": 1.5e-14, "with_the_methods'_highest_and_lowest_ionisation_energies": [1.4e-14, 1.6e-14]}, "kT = 10 eV": {"value": 8.5e-14, "with_the_methods'_highest_and_lowest_ionisation_energies": [8.4e-14, 8.8e-14]}}, "on_G₀W₀'s_levels": {"G₀W₀_levels_[binding_eV,kinetic_eV,electrons,make-up]": [[10.1, 60.1, 2, "77% O 2p"], [10.4, 62.0, 2, "68% O 2p"], [10.7, 52.3, 4, "58% O 2p"], [12.4, 41.9, 2, "45% C 2p, 21% O 2p"], [14.3, 36.5, 2, "53% C 2p, 33% H 1s"], [14.4, 45.1, 2, "41% C 2p, 33% O 2p"], [14.5, 27.5, 2, "59% C 2p, 37% H 1s"], [14.8, 44.1, 2, "38% O 2p, 36% C 2p"], [15.1, 32.6, 4, "50% C 2p, 24% H 1s"], [15.6, 36.1, 2, "43% C 2p, 28% O 2p"], [16.4, 42.6, 2, "41% O 2p, 28% C 2p"], [21.7, 55.7, 4, "36% C 2s, 32% H 1s"], [22.6, 51.5, 2, "47% C 2s, 35% H 1s"], [26.2, 338.5, 10, "95% Ga 3d"], [30.3, 77.5, 4, "63% O 2s"], [105.2, 165.5, 6, "100% Ga 3p", "DFT's"], [156.0, 87.8, 2, "99% Ga 3s", "DFT's"], [280.2, 435.6, 6, "99% C 1s", "DFT's"], [522.3, 793.9, 4, "100% O 1s", "DFT's"]], "BEB_cross_section_Å²": {"12 eV": 0.497, "15 eV": 1.76, "20 eV": 5.12, "30 eV": 10.1, "50 eV": 14.5, "70 eV": 15.8, "100 eV": 15.7, "200 eV": 13.0, "500 eV": 8.07, "1000 eV": 5.04}, "its_peak": {"eV": 82, "Å²": 15.9}, "BEB_rate_coefficient_for_Maxwellian_electrons_m³_per_s": {"kT = 2 eV": 2.9e-16, "kT = 3 eV": 2.6e-15, "kT = 5 eV": 1.8e-14, "kT = 10 eV": 1e-13}, "agreement": "Its first level, at 10.08 eV, is 3% above ωB97M-V's vertical ionisation energy. Its peak is 12% above that on Hartree–Fock's levels, and its rate at kT = 3 eV is 33% above theirs."}, "in_ωB97M-V": {"dipole_moment_D": 1.94, "mean_polarisability_Å³": 11.1}, "atoms_in_ωB97X-D3(BJ)_Å": "Ga 0.000 0.000 0.000; C 1.384 -0.081 1.363; H 2.364 -0.285 0.906; H 1.454 0.878 1.898; H 1.160 -0.876 2.089; C 0.996 2.128 -1.528; O -0.025 1.171 -1.353; H 0.571 3.148 -1.510; H 1.781 2.079 -0.748; H 1.491 1.987 -2.506; C -2.396 -1.015 -1.032; O -1.396 -1.098 -0.032; H -2.467 -1.977 -1.571; H -3.377 -0.814 -0.566; H -2.197 -0.220 -1.772", "run_times": ["ωB97X-D3(BJ) relaxations of a neutral species, with its vibrations, and its single points in four functionals and with spin–orbit coupling, and its ions at that structure, its Hartree–Fock orbitals and its dipole in small fields, in PySCF (15 atoms): 611 s on 8 vCPUs (AMD EPYC).", "ωB97X-D3(BJ) single points of a neutral and its cation, with the neutral's Hartree–Fock orbitals and G0W0 levels, in PySCF (15 atoms): 145 s on 4 vCPUs (AMD EPYC)."]}